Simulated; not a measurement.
{"guest": "In", "face": "TaSi₂(10-12)", "about": "In in place of Si, from the face inwards. That bears on whether it gathers at the face of a growing film of TaSi2, or is buried in it. The face was cut from the crystal with a = 4.80, c = 6.59 Å, with Si outermost.", "method": "Plane-wave PAW DFT in VASP 6.6.1, with its usual datasets at 450 eV. rev-vdW-DF2 made the structures, from the proposals of the learned potential PET-MAD. RPBE, BEEF-vdW and r²SCAN+rVV10 are single points on those, with all lengths scaled to each one's own lattice. The face is an ideal one, in a small cell with no other defect, and energies are electronic unless they say otherwise. The slab is Ta24Si52, 10.2 Å thick with its lowest 24 atoms held, in a cell of 1.02 nm² by 23.9 Å. Its k-mesh is 2×2 shifted for structures and 4×3 shifted for energies, which are extrapolated from a Gaussian smearing of 0.2 eV, and have a dipole correction. The slab's runs have no spin, and each state was tested for a magnet from one start in rev-vdW-DF2. As the clean slab relaxed, an atom moved by 0.37 Å from the ideal cut. Against rev-vdW-DF2's, lengths are +0.6% in RPBE, +0.0% in BEEF-vdW, -0.5% in r²SCAN+rVV10. The guest is counted from InH3 less 3/2 H2, in the gas, and the atom that it replaces from solid Si, which needn't be in equilibrium with this compound.", "search": "One Si atom was replaced in each of 4 of its planes. At each site, PET-MAD relaxed 32 starts up to 1.5 Å off the site, and DFT the lowest one or two that stayed within 2.4 Å of it and left the other atoms on theirs. Any structure in which whole planes of the film had slid was set aside, even if lower, since these values are for the unfaulted film. The guest may be lower between the atoms, on top of the face, or where a neighbour has filled the site, none of which is sought here, and nor is any barrier.", "known_errors": ["Our check against measurements, mostly quoted ones, had only lone atoms in pure metals, with no halogen and only two on a lattice site. It added the interstitials' zero-point energies. For the deepest H's energy against the enthalpy of solution in the bulk, in 14 cases (H), rev-vdW-DF2 was off by a mean 0.11 eV (24% of their mean size), and by 21% in the changes between them, which met our mark. The first figure is 42% in RPBE, 52% in BEEF-vdW and 23% in r²SCAN+rVV10. For the face's state against the deepest, beside the enthalpy of segregation, in 15 cases (C, S, Si and H), rev-vdW-DF2 was off by a mean 0.29 eV (23% of their mean size), and by 56% in the changes between them, which missed our mark. The first figure is 25% in RPBE, 25% in BEEF-vdW and 30% in r²SCAN+rVV10. Those on a lattice site were off by 0.70 eV (50%) and 0.75 eV (79%), against measurements that we had marked beforehand as weak.", "In random samples, the differences between a case's states and tops moved by a mean 0.01 eV (1% of their mean size) and at most 0.10 eV, in 174 cases, with two more k-points each way in rev-vdW-DF2. Lone atoms' formation energies then moved by a mean 0.01 eV (1% of their mean size) and at most 0.14 eV, in 171 cases. The Bader charges' grid wasn't tested.", "Our DFT code, a second code with its own datasets, differed on the energies between states and tops by a mean 0.02 eV (1% of their mean size) and at most 0.14 eV, in 122 cases, and in r²SCAN+rVV10 by a mean 0.02 eV (1% of their mean size) and at most 0.15 eV, in 122 cases. It didn't repeat the formation energies.", "On lattice sites, a larger slab moved those differences in rev-vdW-DF2 by a mean 0.11 eV (13% of their mean size) and at most 0.53 eV, in 18 cases, and the formation energies by a mean 0.09 eV (5% of their mean size) and at most 0.59 eV, in 20 cases.", "Between the atoms, a larger slab moved those differences in rev-vdW-DF2 by a mean 0.08 eV (4% of their mean size) and at most 0.37 eV, in 9 cases, and the formation energies by a mean 0.05 eV (4% of their mean size) and at most 0.20 eV, in 9 cases.", "With three times the starts, on the same potential, 1 of 119 states and 1 of 15 tops were new or over 0.05 eV lower."], "sites": [{"site_under_the_outermost_atoms_Å": 0.0, "the_guest_lies": "in the site", "formation_energy_eV": {"rev-vdW-DF2": -1.63, "RPBE": -1.18, "BEEF-vdW": -1.51, "r²SCAN+rVV10": -1.51, "range": "0.45 eV, 31% of their mean size", "signs": "agree"}, "energy_over_that_at_4.2_Å_eV": {"rev-vdW-DF2": -1.49, "RPBE": -1.59, "BEEF-vdW": -1.7, "r²SCAN+rVV10": -1.44, "range": "0.26 eV, 17% of their mean size", "signs": "agree"}, "in_rev-vdW-DF2": {"move_off_the_site_Å": 0.59, "height_over_the_clean_face's_outermost_atoms_Å": 0.58, "nearest_neighbours_Å": {"Si": [2.88, 2.92, 3.28], "Ta": [2.92, 2.98, 3.05]}, "bader_charge_e": 0.01, "largest_move_of_a_film_atom_Å": 0.07, "it_and_its_neighbours_Å": "In 0.00 0.00 0.58; Si -1.11 -0.93 -1.91; Si 0.07 2.16 -1.39; Ta -2.36 1.03 -0.79; Ta 1.31 -1.99 -1.23; Ta 2.53 1.03 -0.78; Si -1.04 -2.96 -0.37"}}, {"site_under_the_outermost_atoms_Å": 0.4, "the_guest_lies": "in the site", "formation_energy_eV": {"rev-vdW-DF2": -1.92, "RPBE": -1.47, "BEEF-vdW": -1.81, "r²SCAN+rVV10": -1.83, "range": "0.45 eV, 26% of their mean size", "signs": "agree"}, "energy_over_that_at_4.2_Å_eV": {"rev-vdW-DF2": -1.77, "RPBE": -1.88, "BEEF-vdW": -2.0, "r²SCAN+rVV10": -1.76, "range": "0.24 eV, 13% of their mean size", "signs": "agree"}, "in_rev-vdW-DF2": {"move_off_the_site_Å": 0.57, "height_over_the_clean_face's_outermost_atoms_Å": 0.2, "nearest_neighbours_Å": {"Si": [2.89, 2.9, 3.15, 3.37], "Ta": [2.98, 3.03, 3.07]}, "bader_charge_e": 0.06, "largest_move_of_a_film_atom_Å": 0.08, "it_and_its_neighbours_Å": "In 0.00 0.00 0.20; Si 1.11 -1.00 -2.28; Si -0.03 1.94 -1.95; Ta 2.42 0.97 -1.24; Ta -2.48 0.97 -1.24; Ta -1.30 -2.12 -1.60; Si 1.14 2.93 0.01; Si 1.14 -3.04 -0.67"}}, {"site_under_the_outermost_atoms_Å": 1.9, "the_guest_lies": "in the site", "formation_energy_eV": {"rev-vdW-DF2": 0.11, "RPBE": 0.65, "BEEF-vdW": 0.42, "r²SCAN+rVV10": 0.2, "range": "0.54 eV, 157% of their mean size", "signs": "agree"}, "energy_over_that_at_4.2_Å_eV": {"rev-vdW-DF2": 0.25, "RPBE": 0.24, "BEEF-vdW": 0.23, "r²SCAN+rVV10": 0.27, "range": "0.04 eV, 16% of their mean size", "signs": "agree"}, "in_rev-vdW-DF2": {"move_off_the_site_Å": 0.07, "height_over_the_clean_face's_outermost_atoms_Å": -1.84, "nearest_neighbours_Å": {"Si": [2.67, 2.68, 2.83, 2.87, 2.91, 3.18], "Ta": [2.7, 2.77, 2.79, 2.79, 3.0]}, "bader_charge_e": -0.09, "largest_move_of_a_film_atom_Å": 0.39, "it_and_its_neighbours_Å": "In 0.00 0.00 -1.84; Si 1.21 1.23 0.19; Si -1.20 -1.91 -3.29; Ta -1.27 2.06 -0.66; Ta 2.48 -1.03 -1.14; Ta -2.50 -1.04 -1.19; Ta 1.23 -0.79 -4.21; Si 0.28 -2.32 -0.24; Si 2.37 1.21 -2.92; Si -2.43 1.23 -2.86; Ta -0.01 2.31 -3.76; Si 1.17 -2.90 -2.41"}}, {"site_under_the_outermost_atoms_Å": 4.2, "the_guest_lies": "in the site", "formation_energy_eV": {"rev-vdW-DF2": -0.14, "RPBE": 0.4, "BEEF-vdW": 0.19, "r²SCAN+rVV10": -0.07, "range": "0.54 eV, 270% of their mean size", "signs": "differ"}, "in_rev-vdW-DF2": {"move_off_the_site_Å": 0.1, "height_over_the_clean_face's_outermost_atoms_Å": -4.07, "nearest_neighbours_Å": {"Si": [2.65, 2.69, 2.77, 2.81, 2.83, 3.22], "Ta": [2.74, 2.76, 2.83, 2.86, 2.88]}, "bader_charge_e": -0.05, "largest_move_of_a_film_atom_Å": 0.24, "it_and_its_neighbours_Å": "In 0.00 0.00 -4.07; Si 0.07 2.52 -3.25; Si 1.24 -1.92 -5.50; Ta -0.03 0.26 -1.34; Ta -1.24 -0.88 -6.38; Si 2.39 1.05 -4.99; Si -0.09 -2.21 -2.35; Si -2.47 1.02 -4.99; Ta 2.46 -1.15 -3.26; Ta 0.01 2.20 -5.90; Ta -2.50 -1.16 -3.23; Si 2.36 1.32 -2.33"}}], "run_times": ["rev-vdW-DF2 single points on a crystal at several volumes in VASP, 2 runs (2 to 9 atoms): 395 to 716 s each on 16 vCPUs (AMD EPYC).", "RPBE single points on a crystal at several volumes in VASP, 2 runs (2 to 9 atoms): 23 to 119 s each on 16 vCPUs (AMD EPYC).", "BEEF-vdW single points on a crystal at several volumes in VASP, 2 runs (2 to 9 atoms): 395 to 758 s each on 16 vCPUs (AMD EPYC).", "r²SCAN+rVV10 single points on a crystal at several volumes in VASP, 2 runs (2 to 9 atoms): 367 to 454 s each on 16 vCPUs (AMD EPYC).", "a search with the learned potential PET-MAD, 5 runs (76 atoms): 63 to 130 s each on 16 vCPUs (AMD EPYC).", "rev-vdW-DF2 relaxation of a slab in VASP, with the learned potential PET-MAD choosing the steps, 8 runs (76 atoms): 519 to 754 s each on 16 vCPUs (AMD EPYC, Intel Xeon).", "rev-vdW-DF2 single point on a slab in VASP, with Bader's charges by critic2, 5 runs (76 atoms): 566 to 816 s each on 16 vCPUs (AMD EPYC, Intel Xeon).", "RPBE, BEEF-vdW and r²SCAN+rVV10 single points on a slab in VASP, 5 runs (76 atoms): 2,148 to 3,328 s each on 16 vCPUs (AMD EPYC, Intel Xeon).", "rev-vdW-DF2 test for spin in VASP, 5 runs (76 atoms): 762 to 1,031 s each on 16 vCPUs (AMD EPYC, Intel Xeon).", "rev-vdW-DF2 relaxation of a molecule, and its single points in four functionals, in VASP, 2 runs (2 to 4 atoms): 132 to 344 s each on 16 vCPUs (AMD EPYC)."]}